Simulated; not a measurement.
{"formula": "V3(PO4)4", "space_group": "P2_1/c", "property": "band gap and magnetic moments under pressure", "method": {"name": "r²SCAN+U (U = 1 eV on V), from cells of slightly less and more volume with the shape and atoms relaxed, at 0 K", "program": "dft", "known_error": "In our tests of r²SCAN on nine mostly stiff crystals without moments, the gap's dE/d ln V was on average 1.0 eV from the measured one and its dE/dP 7 meV per GPa, though a soft crystal's error per GPa can be many times that, and those tests say nothing of a magnet's slopes."}, "notes": ["The remaining notes are on the crystal's structure and ground state.", "r²SCAN+U can choose the wrong magnetic order, or give one to a crystal that really has none.", "A U can give moments to a compound with one d electron that really has none, as it does the metal SrVO₃, and VO₂, whose ions really pair."], "caution": "Some of these results are doubtful; see the notes after them.", "structure": {"cell": {"a": 8.216, "b": 5.053, "c": 15.248, "beta": 114.4}, "sites": [["V", "2a", 0, 0, 0], ["V", "4e", 0.3197, 0.1026, 0.3028], ["P", "4e", 0.0312, 0.5027, 0.1461], ["P", "4e", 0.4289, 0.074, 0.1184], ["O", "4e", 0.0285, 0.7034, 0.935], ["O", "4e", 0.0633, 0.7241, 0.6146], ["O", "4e", 0.1247, 0.0157, 0.3208], ["O", "4e", 0.1987, 0.0836, 0.7318], ["O", "4e", 0.2467, 0.0999, 0.0351], ["O", "4e", 0.41, 0.0415, 0.2153], ["O", "4e", 0.4528, 0.6934, 0.8768], ["O", "4e", 0.4844, 0.1866, 0.8949]], "relaxed_in": "r²SCAN+U (U = 1 eV on V)", "starting_structure": "a calculated one from the Materials Project"}, "values": {"gap_slope_with_pressure_meV_per_GPa": 3.9, "gap_slope_with_log_volume_eV": -0.18, "least_direct_gap_slope_with_log_volume_eV": 0.12, "log_moment_slope_with_log_volume": 0.21, "hydrostatic_bulk_modulus_GPa": 47.2}, "ground_state": {"method": "r²SCAN+U", "program": "dft", "energy_above_hull_meV_per_atom": 23, "band_gap_eV": 0.91, "magnetic_order": "ferromagnetic"}, "notes_on_the_results": {"notes": ["With 2% less and more volume (steps of 0.02 in ln V), and the shape and atoms relaxed, in the same magnetic order, the pressure changes by +1.00 and −0.88 GPa, which is a bulk modulus of 47.2 GPa. Each 1% of volume changes a by 0.16%, b by 0.16% and c by 0.66%, and the angles too.", "The r²SCAN+U gap changes by +4 meV when squeezed and by −4 meV when stretched, so dE/d ln V is −0.18 eV and dE/dP is 3.9 meV per GPa.", "The least direct gap changes by −4 meV when squeezed and by +1 meV when stretched, so its dE/d ln V is 0.12 eV and its dE/dP is −2.6 meV per GPa. The two sides differ, so that slope is rough.", "The integral of the spin density's size, which is 0.16 μB per atom, changes by −0.41% when squeezed and by +0.42% when stretched, so d ln m/d ln V is 0.21. The net moment doesn't change.", "A slope of under 1 eV in the volume is within the method's error, so even its sign is unsure."]}, "run_times": {"this_property": ["r²SCAN+U relaxation in a fixed cell, 9 runs (46 atoms, 72 k-points, spin-polarised): from 2.2 min (4 steps) to 6.6 min (6 steps) on 16 vCPUs (Intel Xeon), summing to 34 min.", "r²SCAN+U single point with band energies, 3 runs (46 atoms, 72 k-points, spin-polarised): from 88 s (bands at 34 k-points) to 1.7 min (bands at 33 k-points) on 16 vCPUs (Intel Xeon), summing to 4.8 min.", "Together these used 10 vCPU-hours."]}}